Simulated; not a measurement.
{"formula": "CrGeIrO6", "space_group": "P4_2nm", "property": "orbital make-up of the electronic states", "method": {"name": "r²SCAN+U (U = 1 eV on Cr), with Löwdin's projections of the states", "program": "our DFT code", "known_error": "In our tests on eleven compounds of Cr to Ni, VASP's U, which acts on other orbitals than our DFT code's, gave the d states 1 to 9 points more of the valence edge, in one made the lowest empty state another band's, and moved the d states' centre up by up to 0.4 eV and the anion's p down by up to 0.6 in the five where those were compared, while another choice of orbitals often changes a share by 10 to 60% of itself."}, "notes": ["Our DFT code projects the states on free atoms' orbitals, made orthogonal by Löwdin's method, and our own script averages over energy, so counts and shares are approximate.", "A shell's centre is the mean energy of the middle 80% of its filled states, over all its element's atoms, and its marks are the means around their 10% and 90% points. Its count includes its share of the bonds, so a formally empty shell has one too.", "What a shell has below the lowest energy that is counted, as in the 2s bands of N, O and F, is left out, so its count can be short.", "Energies are from the valence-band top, and states are counted down to −12 eV, or −17 for Ge 4s. A shell may have gaps between its marks, so its centre is a mean and needn't be a level. Weight in a distant band can pull a mark far out, and the centre too.", "The U lowers the filled states of the shell that it acts on and raises the empty ones, so these figures depend on its size.", "The shares of the highest filled and the lowest empty state are means over any states that are degenerate with them. Those within 0.3 eV can differ, since a flatter band nearby can outweigh that state.", "The rest of the states lies in shells that aren't named, such as most elements' outer s, or in no orbital, as between the atoms. Most metals' empty p shells aren't projected on, so their neighbours' counts and shares take in part of that weight.", "These states are calculated without spin–orbit coupling, which would split Ir 5d, and could mix or swap the make-up of the band edges.", "The remaining notes are on the crystal's structure and ground state.", "The ground state's two gaps alone don't show whether spin–orbit coupling has inverted the bands.", "The magnetic orders were compared without spin–orbit coupling, which is strong on Ir, and can change which is lowest.", "r²SCAN+U can choose the wrong magnetic order, or give one to a crystal that really has none."], "caution": "The crystal's structure or ground state is in some doubt; see the notes after the results.", "values": {"filled_shells": {"Cr 3d": {"electrons_per_atom": 4.0, "centre_eV": -2.66, "lower_mark_eV": -6.2, "upper_mark_eV": -0.5}, "Ge 4s": {"electrons_per_atom": 0.6, "centre_eV": -8.61, "lower_mark_eV": -9.6, "upper_mark_eV": -3.3}, "Ge 4p": {"electrons_per_atom": 0.9, "centre_eV": -6.02, "lower_mark_eV": -7.8, "upper_mark_eV": -2.6}, "Ir 5d": {"electrons_per_atom": 6.4, "centre_eV": -3.85, "lower_mark_eV": -7.4, "upper_mark_eV": -0.5}, "O 2p": {"electrons_per_atom": 4.9, "centre_eV": -4.13, "lower_mark_eV": -7.4, "upper_mark_eV": -1.4}}, "shares_within_0.3_eV_of_the_valence_band_top_percent": {"O 2p": 52, "Ir 5d": 26, "Cr 3d": 20, "the rest": 2}, "shares_within_0.3_eV_of_the_conduction_band_bottom_percent": {"Ir 5d": 47, "O 2p": 39, "Cr 3d": 10, "Ge 4p": 2, "the rest": 2}, "shares_of_the_highest_filled_state_percent": {"O 2p": 49, "Cr 3d": 46, "Ir 5d": 3, "the rest": 2}, "shares_of_the_lowest_empty_state_percent": {"Ir 5d": 58, "O 2p": 33, "Cr 3d": 4, "Ge 4p": 3, "the rest": 2}, "other_spins_edge_below_the_valence_band_top_eV": 0.06, "other_spins_edge_above_the_conduction_band_bottom_eV": 2.52, "top_and_bottom_have_opposite_spins": false}, "structure": {"cell": {"a": 4.46, "c": 9.004}, "sites": [["Cr", "2a", 0, 0, 0], ["Ge", "2a", 0, 0, 0.3317], ["Ir", "2a", 0, 0, 0.6654], ["O", "4c", 0.192, 0.192, 0.4948], ["O", "4c", 0.192, 0.192, 0.1698], ["O", "4c", 0.1992, 0.1992, 0.8352]], "relaxed_in": "r²SCAN+U (U = 1 eV on Cr)", "starting_structure": "a calculated one from the Alexandria database"}, "ground_state": {"method": "r²SCAN+U", "program": "our DFT code", "energy_above_hull_meV_per_atom": 18, "magnetic_order": "ferrimagnetic"}, "notes_on_the_results": {"notes": ["The remaining notes are on the crystal's structure and ground state.", "The electrons with a U may settle in several states, and this is the lowest that a search found in this cell.", "The crystal has moments on Ir, which has no U, and in our tests on such compounds so narrow a gap in r²SCAN+U was typically a seventh of HSE06's."]}, "run_times": {"this_property": ["Our DFT code, r²SCAN+U single point with density of states (18 atoms, 196 k-points, 1,014-point k-mesh for the density of states, spin-polarised): 54 s on 16 vCPUs (AMD EPYC)."]}}